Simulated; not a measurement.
{"formula": "Pt5CdGe", "space_group": "P4/mmm", "property": "relaxed structure and formation energy", "method": {"name": "r²SCAN", "program": "our DFT code", "known_error": "On alloys and other crystals with few anions or none in our tests, it missed measured formation enthalpies by 0.05 eV per atom and volumes by 1.5% on average. Its competing phases and elements may have used any of our builds. Put on one zero, their energies agreed within 0.13 meV per atom in nine of ten, but about one magnetic run in fifty ended in another state."}, "notes": ["A learned potential took the relaxation's first steps, and DFT finished it. No distortion of lower symmetry was looked for, except any that an order of spins or orbitals brings, so the crystal may be unstable against one.", "The values with spin–orbit coupling rest on a further run, with no atom moved. All the others leave it out. In our tests on six compounds, our DFT code and VASP differed by 0.01 eV per atom on average in the coupling's effect on the formation energy.", "The hull is built from a list of measured and predicted phases of these elements, in the same method. Most of those were relaxed by a learned potential and then loosely by DFT, which in a few left the potential's cell as it was.", "In our tests the cohesive energies of 22 transition metals missed by 0.4 eV per atom on average, and a compound carries its elements' errors in proportion.", "The states at the Fermi level are averaged over about 0.1 eV.", "A label such as Pt1 counts that element's sites, in the structure's order.", "The formation energy is relative to fcc Pt, hcp Cd and diamond Ge.", "Our list of phases has no other structure of this formula, so none was compared."], "structure": {"cell": {"a": 3.965, "c": 7.269}, "sites": [["Pt", "1a", 0, 0, 0], ["Pt", "4i", 0, 0.5, 0.2866], ["Cd", "1c", 0.5, 0.5, 0], ["Ge", "1b", 0, 0, 0.5]], "relaxed_in": "r²SCAN", "before_relaxation": {"source": "a calculated one, made by putting other elements into a structure from the Materials Project or the Crystallography Open Database and relaxing it with the learned potential PET-OMat", "space_group": "P4/mmm", "cell": {"a": 4.018, "c": 7.275}, "sites": [["Pt", "1a", 0, 0, 0], ["Pt", "4i", 0, 0.5, 0.2855], ["Cd", "1c", 0.5, 0.5, 0], ["Ge", "1b", 0, 0, 0.5]]}}, "values": {"formation_energy_eV_per_atom": -0.325, "energy_above_hull_meV_per_atom": 8, "cohesive_energy_eV_per_atom": 5.09, "band_gap_eV": 0.0, "states_at_fermi_level_per_eV_per_atom": 0.62, "unenhanced_sommerfeld_coefficient_mJ_per_K2_per_mol_of_atoms": 1.45, "density_g_per_cm3": 16.86, "volume_Å3_per_atom": 16.32, "magnetic_order": "none", "formation_energy_with_spin_orbit_eV_per_atom": -0.288, "band_gap_with_spin_orbit_eV": 0.0, "states_at_fermi_level_with_spin_orbit_per_eV_per_atom": 0.65, "dimensions_of_bonding": 3, "is_polar": false, "nearest_neighbours_Å": {"Pt–Ge": 2.52, "Pt–Cd": 2.8}, "neighbours": {"Pt1": "4 Cd at 2.80 Å and 8 Pt at 2.88 Å [cuboctahedron]", "Pt2": "2 Ge at 2.52 Å (104° apart), 7 Pt (4 at 2.80, 2 at 2.88 and 1 at 3.10 Å) and 2 Cd at 2.88 Å", "Cd": "12 Pt (4 at 2.80 and 8 at 2.88 Å) [cuboctahedron]", "Ge": "8 Pt at 2.52 Å [cube]"}, "shortest_distances_of_other_pairs_Å": {"Cd–Cd": 3.96, "Ge–Ge": 3.96}, "lowest_mixture_of_other_formulas": [{"formula": "Pt7CdGe2", "space_group": "I4/mmm", "share_of_atoms": 0.714, "formation_energy_eV_per_atom": -0.369, "structure_is_from": "Alexandria"}, {"formula": "Pt3Cd", "space_group": "Cmmm", "share_of_atoms": 0.286, "formation_energy_eV_per_atom": -0.243, "structure_is_from": "the Materials Project"}], "energy_above_that_mixture_meV_per_atom": 8}, "notes_on_the_results": {"notes": ["The relaxed crystal is itself among the listed phases, one from Alexandria.", "No lower state came from starting with parallel or opposed spins."]}, "run_times": {"relaxation_and_ground_state": ["The learned potential PET-MAD, first guess at the structure, which DFT may not use (7 atoms): 10 s on 4 vCPUs (Intel Xeon).", "Our DFT code, r²SCAN single point, 12 runs: from 7 s (7 atoms, 294 k-points, light settings) to 31 s (7 atoms, 294 k-points, spin-polarised, light settings) on 4 vCPUs (Intel Xeon), summing to 2.8 min.", "Our DFT code, r²SCAN relaxation (7 atoms, 384 k-points, 6 steps): 16 s on 4 vCPUs (Intel Xeon).", "Our DFT code, r²SCAN relaxation (7 atoms, 810 k-points, 4 steps): 9 s on 16 vCPUs (Intel Xeon).", "Our DFT code, r²SCAN single point with band energies (7 atoms, 384 k-points, bands at 175 k-points): 24 s on 4 vCPUs (Intel Xeon).", "Our DFT code, r²SCAN single point with density of states (7 atoms, 216 k-points, 1,728-point k-mesh for the density of states): 20 s on 4 vCPUs (Intel Xeon).", "Our DFT code, r²SCAN+SOC single point with density of states (7 atoms, 216 k-points, 1,728-point k-mesh for the density of states): 16 s on 16 vCPUs (Intel Xeon).", "Together these used 23 vCPU-minutes."]}}